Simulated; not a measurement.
{"material": "amorphous SiO₂/largely crystalline HfO₂ with an oxide layer of 50% Al and 50% B", "family": "dipole layers between amorphous silica and largely crystalline hafnia", "design": {"dopant": "Al", "codopant": "B", "share": 50}, "added_cations_1e14_per_cm2": {"Al": 3.63, "B": 3.63}, "method": "Learned potentials made this structure. NEP89 quenched the two films, and PET-MAD relaxed them, and then, with every mass set to 25 u, melted the middle of the stack at 5000 K, held it at 3200 K for 4.5 ps, cooled it to 1400 K in 9 ps and then to 100 K, and relaxed it. r²SCAN at 500 eV (PAW, Γ point, dipole correction) then relaxed it for up to 12 steps, towards 0.12 eV/Å. Atoms tagged 0 stayed where the potentials put them, and those tagged 2 moved as one body. The undoped stacks' and crystalline oxides' values were calculated beforehand in the DFT code, with the same PAW files. A threshold shift is the vacuum step of a blank, which is the same stack with a layer of HfO₂, less this stack's.", "check_against_measurements": "This method missed its check: for six elements, differences between mean shifts were 0.32 V off, where 0.25 was allowed and predicting no change gives 0.44. That supports a large change's direction, and not its size. The other quantities are unchecked. Measured with Al alone, in other stacks: +40 mV for each 10¹⁴/cm² (Suarez-Segovia et al., IEEE Electron Device Letters), and +0.12 V for 0.56 nm of its oxide (Zheng et al., IEEE Transactions on Electron Devices, 2022). No measured shift was compared for B.", "limits": "There is no silicon channel, gate metal or fixed charge, and the layer was put at the interface by hand. The potentials have no explicit long-range electrostatics. PET-MAD's energies favour large dipoles more than r²SCAN's do, so it probably exaggerates differences between layers. The slab's free faces can set its gap. The melt's height is fixed by an assumed volume for each oxide, which the added thickness mostly repeats.", "note": "This is one small glass. Its step scatters from glass to glass by 0.6 to 1.2 V, depending on the layer, so only the mean of many is a prediction. A state's shares are as the DFT code divides it among the atoms, and another division would give other shares.", "zero_of_the_shifts": "The blank only adds HfO₂ to HfO₂, which should shift nothing, yet its vacuum step lies 0.26 ± 0.05 V from that of the stack with no layer, for an unknown cause. So the zero of these shifts is unsure by about that much, and those from the blank were mostly more negative than the measured ones.", "threshold_shift_of_all_cells_V": {"mean": 0.003, "standard_error": 0.094, "cells": 128, "mean_from_the_stack_with_no_layer": 0.268}, "r2SCAN": {"vacuum_step_hafnia_less_silica_eV": -0.314, "slab_gap_eV": 4.226, "highest_filled_state_shares": {"O": 0.96, "Si": 0.0, "Hf": 0.04, "B": 0.0, "Al": 0.0}, "lowest_empty_state_shares": {"O": 0.38, "Si": 0.0, "Hf": 0.61, "B": 0.01, "Al": 0.01}, "threshold_shift_V": -1.075, "largest_force_left_eV_per_angstrom": 0.097, "dopants": {"Al": {"effective_coordination_number": 3.85, "oxygen_bond_angstrom": 1.758, "share_of_its_oxygens_on_Si": 0.12, "share_of_its_oxygens_on_Hf": 0.81}, "B": {"effective_coordination_number": 2.7, "oxygen_bond_angstrom": 1.338, "share_of_its_oxygens_on_Si": 0.1, "share_of_its_oxygens_on_Hf": 0.6}}, "Si_O_Si_bridges": 47, "oxygens_on_one_Si": 2, "O_O_bonds": 0}, "structure_from_the_learned_potentials": {"cell_angstrom": [10.5, 10.5, 29.0], "elements": "O O O Si O O Si Si O O O O O O Si O O Si Si O O O Si O O Si Si Si Si O O O Si Si O O O O O O O O O Si O Si O O O O O O Si Si Si O Si O Si O Si O O Si O Si Si O O O O O O O Hf O O O Hf O O O Hf O O O O Hf Hf Hf O Hf Hf Hf O Hf Hf O Hf O Hf Hf O O O Hf Hf O O O O O Hf O O O Hf O O O Hf Hf O Hf O Hf Hf O O O O O O O O O Hf O O O O O O O B O Al Al B O O O O O B O O B Al O O O O Al", "tags": "00101011101100111000011000001111010101111000110011001100011111110000110021212221121112122211212111211121221221111212221222212111111222112222121211111111111111111111", "positions_angstrom": [[1.993, 1.491, 9.087], [4.124, 2.274, 7.69], [0.798, 1.861, 11.426], [9.264, 4.665, 6.165], [8.617, 8.946, 10.258], [5.684, 2.677, 5.658], [4.791, 10.115, 9.72], [3.808, 4.122, 11.331], [8.139, 0.961, 10.474], [8.797, 4.752, 7.72], [7.316, 8.544, 12.516], [0.995, 5.744, 9.905], [2.145, 7.383, 8.15], [10.11, 0.345, 8.842], [6.443, 5.454, 10.707], [9.884, 8.408, 12.782], [3.568, 3.59, 9.849], [0.971, 0.713, 8.079], [4.201, 2.12, 6.084], [4.209, 0.537, 5.722], [8.827, 8.846, 6.175], [1.212, 2.46, 13.836], [8.695, 10.352, 9.426], [0.707, 1.694, 6.796], [6.186, 9.282, 6.154], [2.077, 8.446, 6.917], [9.853, 7.606, 6.485], [4.667, 9.713, 6.543], [4.964, 1.474, 11.92], [4.015, 8.219, 12.892], [7.572, 4.946, 11.756], [6.59, 4.622, 9.317], [0.854, 7.152, 9.114], [8.871, 3.999, 11.513], [7.365, 2.613, 7.789], [4.945, 5.273, 11.294], [4.688, 10.034, 8.131], [3.547, 9.426, 10.526], [1.31, 6.823, 12.319], [0.707, 8.283, 10.298], [4.048, 0.346, 12.829], [10.065, 7.369, 8.111], [2.804, 2.816, 5.511], [7.881, 3.848, 8.707], [4.801, 1.129, 10.351], [8.035, 1.287, 12.058], [1.689, 9.894, 7.522], [1.978, 3.761, 7.788], [10.233, 4.724, 11.957], [6.761, 6.99, 10.397], [3.549, 8.567, 6.242], [7.71, 10.076, 8.178], [3.32, 9.446, 12.114], [1.101, 5.447, 11.511], [2.926, 2.761, 8.657], [8.186, 3.61, 5.492], [1.425, 3.113, 6.403], [6.083, 9.434, 10.356], [8.579, 9.154, 13.369], [8.771, 0.218, 12.983], [7.213, 8.436, 10.903], [8.674, 2.706, 12.445], [6.453, 1.325, 12.452], [0.723, 8.276, 11.93], [9.304, 6.249, 5.749], [7.235, 2.443, 6.167], [7.643, 9.903, 6.568], [7.726, 0.898, 5.876], [8.862, 3.54, 9.957], [2.391, 4.578, 11.922], [0.268, 4.088, 5.832], [0.856, 7.983, 5.934], [8.272, 4.793, 23.455], [8.744, 7.517, 17.274], [1.728, 3.04, 23.079], [8.374, 9.024, 14.925], [8.27, 1.294, 23.451], [0.257, 10.042, 21.694], [9.643, 8.291, 21.98], [4.126, 1.282, 19.814], [2.252, 0.695, 15.042], [0.255, 3.043, 21.692], [0.153, 1.256, 18.17], [3.283, 6.854, 14.702], [10.198, 6.138, 18.7], [2.98, 10.048, 21.496], [4.108, 8.244, 19.873], [1.729, 10.042, 23.081], [1.729, 6.54, 23.075], [6.98, 6.541, 23.083], [1.729, 0.125, 17.608], [2.626, 3.102, 19.344], [4.395, 8.293, 21.978], [5.475, 8.407, 18.275], [3.023, 8.293, 23.447], [8.131, 10.02, 19.388], [8.065, 6.778, 19.243], [9.327, 8.361, 19.909], [6.976, 3.041, 23.08], [1.966, 5.965, 17.272], [8.015, 2.941, 19.265], [0.03, 6.624, 16.749], [0.58, 1.292, 23.507], [6.856, 1.149, 19.292], [3.023, 4.791, 23.446], [9.643, 1.292, 21.98], [2.792, 10.24, 19.448], [5.832, 8.295, 23.508], [5.505, 3.04, 21.69], [9.348, 10.232, 17.664], [9.39, 1.238, 19.834], [4.168, 10.031, 17.895], [5.31, 1.407, 17.807], [2.981, 6.543, 21.492], [1.52, 4.977, 19.731], [5.507, 6.543, 21.693], [4.39, 1.291, 21.98], [0.582, 4.794, 23.505], [6.876, 9.643, 17.457], [8.231, 10.042, 21.496], [6.978, 10.042, 23.08], [9.641, 4.792, 21.98], [8.273, 8.292, 23.453], [5.509, 4.673, 18.08], [0.582, 8.289, 23.506], [2.734, 6.685, 19.248], [2.369, 8.996, 16.737], [4.706, 5.009, 16.35], [6.848, 8.39, 19.745], [3.831, 7.467, 17.387], [9.708, 4.3, 19.914], [8.229, 6.542, 21.497], [0.257, 6.541, 21.686], [5.831, 4.791, 23.504], [6.318, 6.619, 17.983], [1.201, 3.129, 17.878], [4.394, 4.791, 21.976], [5.829, 1.291, 23.506], [2.976, 3.037, 21.493], [3.022, 1.293, 23.455], [4.103, 4.994, 19.605], [8.227, 3.045, 21.496], [1.814, 8.412, 18.754], [5.509, 10.043, 21.687], [3.71, 8.01, 14.225], [4.044, 2.966, 17.968], [3.957, 0.411, 14.776], [3.437, 6.109, 16.256], [1.272, 1.611, 14.97], [6.585, 3.032, 17.715], [4.341, 2.902, 12.271], [3.782, 9.136, 15.072], [1.746, 9.452, 12.424], [7.246, 4.834, 19.405], [0.184, 5.08, 19.411], [9.224, 2.757, 17.671], [5.055, 1.147, 15.829], [0.988, 2.158, 12.595], [8.385, 9.136, 16.629], [0.829, 8.225, 15.885], [1.548, 1.36, 19.729], [0.316, 1.851, 15.891], [10.179, 4.951, 15.839], [10.449, 3.459, 16.609]]}, "structure_after_r2SCAN": {"cell_angstrom": [10.5, 10.5, 29.0], "elements": "O O O Si O O Si Si O O O O O O Si O O Si Si O O O Si O O Si Si Si Si O O O Si Si O O O O O O O O O Si O Si O O O O O O Si Si Si O Si O Si O Si O O Si O Si Si O O O O O O O Hf O O O Hf O O O Hf O O O O Hf Hf Hf O Hf Hf Hf O Hf Hf O Hf O Hf Hf O O O Hf Hf O O O O O Hf O O O Hf O O O Hf Hf O Hf O Hf Hf O O O O O O O O O Hf O O O O O O O B O Al Al B O O O O O B O O B Al O O O O Al", "tags": "00101011101100111000011000001111010101111000110011001100011111110000110021212221121112122211212111211121221221111212221222212111111222112222121211111111111111111111", "positions_angstrom": [[1.993, 1.491, 9.087], [4.124, 2.274, 7.69], [0.634, 1.644, 11.472], [9.264, 4.665, 6.165], [8.61, 8.856, 10.19], [5.684, 2.677, 5.658], [4.778, 10.048, 9.716], [3.799, 4.017, 11.372], [8.165, 0.865, 10.534], [8.797, 4.752, 7.72], [7.304, 8.488, 12.462], [0.979, 5.734, 9.893], [2.145, 7.383, 8.15], [10.11, 0.345, 8.842], [6.44, 5.399, 10.734], [9.88, 8.466, 12.693], [3.583, 3.561, 9.856], [0.971, 0.713, 8.079], [4.201, 2.12, 6.084], [4.209, 0.537, 5.722], [8.827, 8.846, 6.175], [1.582, 1.859, 13.796], [8.705, 10.307, 9.432], [0.707, 1.694, 6.796], [6.186, 9.282, 6.154], [2.077, 8.446, 6.917], [9.853, 7.606, 6.485], [4.667, 9.713, 6.543], [4.904, 1.338, 11.948], [4.037, 7.887, 12.724], [7.628, 4.947, 11.732], [6.588, 4.6, 9.322], [0.854, 7.152, 9.114], [8.872, 3.927, 11.508], [7.365, 2.613, 7.789], [4.989, 5.109, 11.379], [4.688, 10.034, 8.131], [3.573, 9.254, 10.474], [1.23, 6.752, 12.324], [0.736, 8.277, 10.291], [4.126, 0.076, 12.817], [10.065, 7.369, 8.111], [2.804, 2.816, 5.511], [7.881, 3.848, 8.707], [4.718, 1.038, 10.372], [8.001, 1.227, 12.105], [1.689, 9.894, 7.522], [1.978, 3.761, 7.788], [10.255, 4.613, 11.928], [6.672, 6.946, 10.394], [3.549, 8.567, 6.242], [7.71, 10.076, 8.178], [3.389, 9.201, 12.067], [1.089, 5.385, 11.492], [2.926, 2.761, 8.657], [8.186, 3.61, 5.492], [1.425, 3.113, 6.403], [6.105, 9.417, 10.32], [8.545, 9.077, 13.352], [8.656, 0.175, 13.11], [7.202, 8.38, 10.856], [8.622, 2.66, 12.454], [6.408, 1.293, 12.428], [0.732, 8.228, 11.919], [9.304, 6.249, 5.749], [7.235, 2.443, 6.167], [7.643, 9.903, 6.568], [7.726, 0.898, 5.876], [8.85, 3.478, 9.945], [2.385, 4.533, 11.906], [0.268, 4.088, 5.832], [0.856, 7.983, 5.934], [8.23, 4.281, 23.353], [8.769, 7.023, 17.126], [1.686, 2.528, 22.977], [8.37, 8.735, 14.869], [8.228, 0.782, 23.348], [0.214, 9.53, 21.591], [9.601, 7.779, 21.878], [4.094, 0.758, 19.707], [2.359, 0.094, 15.144], [0.212, 2.531, 21.59], [0.128, 0.76, 18.116], [3.419, 6.376, 14.495], [10.199, 5.622, 18.569], [2.937, 9.536, 21.394], [4.08, 7.728, 19.757], [1.686, 9.53, 22.979], [1.687, 6.028, 22.972], [6.937, 6.029, 22.98], [1.658, -0.398, 17.567], [2.61, 2.59, 19.25], [4.353, 7.781, 21.875], [5.446, 7.889, 18.171], [2.981, 7.781, 23.345], [8.098, 9.508, 19.306], [8.051, 6.273, 19.126], [9.31, 7.85, 19.791], [6.933, 2.529, 22.977], [1.999, 5.431, 17.14], [8.005, 2.452, 19.156], [0.075, 6.121, 16.628], [0.538, 0.78, 23.405], [6.837, 0.653, 19.212], [2.981, 4.279, 23.343], [9.6, 0.78, 21.878], [2.752, 9.72, 19.346], [5.789, 7.783, 23.405], [5.462, 2.528, 21.587], [9.327, 9.742, 17.6], [9.356, 0.744, 19.747], [4.139, 9.54, 17.776], [5.317, 0.904, 17.764], [2.939, 6.031, 21.389], [1.496, 4.464, 19.628], [5.465, 6.031, 21.591], [4.348, 0.779, 21.877], [0.54, 4.282, 23.403], [6.862, 9.125, 17.387], [8.188, 9.53, 21.394], [6.936, 9.53, 22.977], [9.598, 4.28, 21.878], [8.231, 7.78, 23.351], [5.492, 4.173, 17.958], [0.54, 7.777, 23.404], [2.715, 6.159, 19.123], [2.404, 8.576, 16.586], [4.695, 4.522, 16.236], [6.823, 7.871, 19.647], [3.822, 7.01, 17.199], [9.684, 3.794, 19.797], [8.187, 6.03, 21.395], [0.215, 6.029, 21.583], [5.788, 4.279, 23.402], [6.317, 6.123, 17.858], [1.193, 2.612, 17.779], [4.352, 4.279, 21.873], [5.787, 0.779, 23.404], [2.934, 2.525, 21.39], [2.979, 0.781, 23.353], [4.083, 4.508, 19.479], [8.184, 2.533, 21.393], [1.823, 7.884, 18.591], [5.467, 9.531, 21.584], [3.799, 7.566, 14.066], [4.043, 2.462, 17.886], [4.077, -0.072, 14.75], [3.452, 5.646, 16.087], [1.416, 1.051, 14.959], [6.579, 2.533, 17.622], [4.201, 2.73, 12.288], [3.909, 8.656, 14.945], [1.833, 9.316, 12.437], [7.222, 4.336, 19.298], [0.168, 4.568, 19.296], [9.214, 2.25, 17.542], [5.169, 0.684, 15.767], [1.067, 1.752, 12.609], [8.38, 8.655, 16.565], [0.92, 7.689, 15.734], [1.522, 0.86, 19.663], [0.37, 1.348, 15.747], [10.224, 4.441, 15.726], [10.462, 2.942, 16.502]]}, "run_times": ["melt and quench of 2 cells with the learned potential PET-MAD, 64 runs (164 atoms): 2,103 to 6,297 s each on 4 vCPUs (AMD EPYC, Intel Xeon).", "r²SCAN relaxation, 128 runs (164 atoms): 118 to 925 s each on 16 vCPUs (AMD EPYC, Intel Xeon).", "HSE06 single point, 4 runs (164 atoms): 369 to 558 s each on 16 vCPUs (AMD EPYC)."]}